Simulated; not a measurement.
{"formula": "SrCd2P2", "space_group": "P-3m1", "property": "Seebeck coefficient against doping and temperature", "of": {"carriers": "holes"}, "method": {"name": "Boltzmann equation at a constant relaxation time, on HSE06's bands with spin–orbit coupling", "program": "The DFT code and BoltzTraP2 26.3.1", "known_error": "In our only tests with gaps over 1 eV in r²SCAN, on three oxides and TiCoSb, whose gaps reach 2.2 eV, it fell short of all 14 measured coefficients, typically by a third. Our tests had bands that were fitted to HSE06's levels at fewer k-points."}, "notes": ["Each mass is that of one parabolic band with as many holes and the same conductivity or Seebeck coefficient.", "The values without an axis are for grains of all orientations side by side.", "While one sign of carrier conducts, the coefficient depends on how the relaxation time changes with energy, and not on its length. The second set of values has scattering in proportion to the density of states, which in doped crystals missed measurements by more, nearly always falling short, and sometimes had the wrong sign.", "Doping only moves the Fermi level in the static crystal's bands, which is crude at 10²¹ per cm³. Phonon drag and polarons are left out, and whether the crystal can be so doped or so heated isn't calculated.", "The remaining notes are on the crystal's structure and ground state.", "The gap in r²SCAN is typically 20 to 30% too narrow, by our tests."], "structure": {"cell": {"a": 4.355, "c": 7.301}, "sites": [["Sr", "1a", 0, 0, 0], ["Cd", "2d", "1/3", "2/3", 0.3652], ["P", "2d", "1/3", "2/3", 0.7457]], "relaxed_in": "r²SCAN", "starting_structure": "a calculated one from the Materials Project"}, "values": {"net_doping_per_cm3": [1e+18, 1e+19, 1e+20, 1e+21], "seebeck_coefficient_microvolt_per_K": {"300 K": [455, 270, 127, 35], "600 K": [584, 388, 208, 70], "900 K": [648, 451, 260, 100]}, "seebeck_coefficient_with_scattering_by_density_of_states_microvolt_per_K": {"300 K": [340, 166, 67, 15], "600 K": [483, 291, 136, 35], "900 K": [561, 365, 187, 54]}, "seebeck_coefficient_by_axis_microvolt_per_K": {"a": {"300 K": [446, 261, 121, 36], "600 K": [577, 382, 203, 70], "900 K": [644, 447, 257, 101]}, "c": {"300 K": [484, 296, 142, 33], "600 K": [602, 406, 218, 68], "900 K": [657, 460, 265, 99]}}, "conductivity_over_relaxation_time_1e18_per_ohm_m_s": {"300 K": [0.058, 0.57, 5.3, 50], "600 K": [0.054, 0.54, 5.3, 49], "900 K": [0.052, 0.52, 5.2, 47]}, "conductivity_over_relaxation_time_by_axis_1e18_per_ohm_m_s": {"a": {"300 K": [0.067, 0.64, 5.7, 51], "600 K": [0.058, 0.57, 5.5, 50], "900 K": [0.054, 0.54, 5.3, 49]}, "c": {"300 K": [0.041, 0.41, 4.6, 47], "600 K": [0.046, 0.46, 4.8, 47], "900 K": [0.048, 0.48, 4.8, 45]}}, "undoped_seebeck_coefficient_microvolt_per_K": {"900 K": -395}, "undoped_seebeck_coefficient_with_scattering_by_density_of_states_microvolt_per_K": {"900 K": -781}, "undoped_seebeck_coefficient_by_axis_microvolt_per_K": {"a": {"900 K": -479}, "c": {"900 K": -78}}, "undoped_conductivity_over_relaxation_time_1e18_per_ohm_m_s": {"900 K": 0.00052}, "undoped_conductivity_over_relaxation_time_by_axis_1e18_per_ohm_m_s": {"a": {"900 K": 0.00061}, "c": {"900 K": 0.00033}}, "undoped_carriers_of_each_sign_per_cm3": {"900 K": 2800000000000000.0}, "fermi_level_below_the_valence_band_top_eV": {"300 K": [-0.06, 0.01, 0.1, 0.35], "600 K": [-0.19, -0.07, 0.07, 0.34], "900 K": [-0.35, -0.17, 0.02, 0.32]}, "conductivity_mass_in_electron_masses": {"300 K": [0.49, 0.5, 0.53, 0.57], "600 K": [0.52, 0.52, 0.53, 0.58], "900 K": [0.54, 0.54, 0.55, 0.59]}, "seebeck_mass_in_electron_masses": {"300 K": [0.74, 0.8, 1.0, 1.2], "600 K": [1.0, 1.0, 1.1, 1.2], "900 K": [1.1, 1.1, 1.1, 1.2]}, "highest_power_factor_over_relaxation_time_1e10_W_per_m_K2_s": {"300 K": 9.6, "600 K": 28, "900 K": 50}, "doping_at_that_power_factor_per_cm3": {"300 K": 2e+20, "600 K": 3e+20, "900 K": 5e+20}, "seebeck_coefficient_at_that_power_factor_microvolt_per_K": {"300 K": 92, "600 K": 128, "900 K": 136}, "with_a_coefficient_of_at_least_100_microvolt_per_K": {"highest_power_factor_over_relaxation_time_1e10_W_per_m_K2_s": {"300 K": 9.5}, "doping_at_that_power_factor_per_cm3": {"300 K": 2e+20}, "seebeck_coefficient_at_that_power_factor_microvolt_per_K": {"300 K": 100}}, "gap_of_these_bands_eV": 1.46}, "ground_state": {"method": "r²SCAN", "program": "dft", "energy_above_hull_meV_per_atom": 0, "magnetic_order": "none"}, "notes_on_the_results": {"notes": ["HSE06's levels were calculated at every k-point. A rough fit to them, from r²SCAN's bands, served only to choose the first of those k-points.", "The bands have a gap of 1.46 eV, against a gap of 1.20 eV in r²SCAN with spin–orbit coupling.", "Within 0.3 eV of their top, the valence bands have maxima at Γ (one valley), at Γ (one valley, 0.04 eV lower) and at Γ (one valley, 0.12 eV lower).", "The sums count the calculated bands' states within 1.2 eV of the band edges, with BoltzTraP2's limit on the Fermi function's argument (fd._FD_XMAX) set to 60. For the second set, our script finds the mean squared velocity at each energy in bins of 0.005 meV, on up to eight randomly shifted k-meshes.", "BoltzTraP2 interpolated the bands from 166 k-points that symmetry leaves distinct, and misses further points near the edges by about 3 meV. As a check, the sums were repeated with those further points in the interpolation, with other random shifts. That changes the given tables of Seebeck coefficients and conductivities by 5% or less, with a coefficient's size taken as at least 86 μV/K and at most 500.", "The undoped values hang on the gap, and the coefficient above all on the assumption that electrons and holes have the same relaxation time. At 900 K they hold only for a perfect crystal, since a real one's defects can outnumber so few carriers. At 300 and 600 K so few carriers cross the gap that they aren't given.", "The highest power factor is sought among the dopings of 10¹⁷ to 10²¹ per cm³ that give the coefficient the carriers' own sign, and leave the Fermi level within 0.5 eV of the gap. At 300 K its coefficient is under 100 μV/K in size, so the carriers' own conduction of heat would leave a poor thermoelectric."]}, "run_times": {"this_property": ["r²SCAN+SOC single point with band energies, 4 runs (5 atoms, 108 k-points): from 8 s (bands at 9 k-points) to 20 s (bands at 44 k-points) on 4 vCPUs (Intel Xeon), summing to 55 s.", "r²SCAN+SOC single point with band energies, 2 runs (5 atoms, 108 k-points): 6 s (bands at 61 k-points) and 14 s (bands at 93 k-points) on 16 vCPUs.", "Gaussian-process model of a hybrid's correction to the bands, 4 runs: 1 s each on 4 vCPUs (AMD EPYC), summing to 4 s.", "HSE06+SOC single point with band energies, 3 runs (5 atoms, 75 k-points, light settings): from 69 s to 2.2 min (both of those: bands at 15 k-points) on 16 vCPUs (Intel Xeon), summing to 4.7 min.", "HSE06+SOC single point with band energies, 2 runs (5 atoms, 75 k-points, light settings): 2.9 min (bands at 104 k-points) and 2.9 min (bands at 103 k-points) on 16 vCPUs (Intel Xeon).", "BoltzTraP2, band interpolation and Boltzmann transport, 2 runs (5 atoms, 7 bands): 71 s (198 irreducible k-points) and 72 s (166 irreducible k-points) on 4 vCPUs (AMD EPYC).", "BoltzTraP2, band interpolation and search for valleys (5 atoms, 7 bands, 166 irreducible k-points): 39 s on 4 vCPUs (AMD EPYC).", "Together these used 3.1 vCPU-hours."]}}